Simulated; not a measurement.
{"formula": "Rb3PrAc2S6", "space_group": "C2/m", "property": "refractive index and optical absorption", "method": {"name": "r²SCAN+rVV10 by independent particles, moved to HSE06's gap, without excitons, local fields, phonons or spin–orbit coupling", "program": "our DFT code", "known_error": "We have no test with 4f electrons held in the core, and in our tests on 54 other crystals with direct gaps over 1.2 eV, it missed the refractive index measured below the gap by 3% on average."}, "notes": ["The 4f electrons of Pr are held in the core, so every transition from or to them is missing, and the real crystal can absorb light below these onsets.", "Spin–orbit coupling, which is left out, narrows the band gap by an estimated 0.07 eV, but hardly changes the least direct one.", "The onsets share the error of HSE06's gap. In our tests on six semiconductors with 4f electrons in the core, HSE06's gap was narrower than the measured one, mostly an edge of absorption, by 0.35 eV on average and by up to 0.6.", "Coordinates of k are in the reciprocal axes of the conventional cell.", "The remaining notes are on the crystal's structure and ground state.", "Pr is calculated as trivalent, with its 4f electrons held in the core, so their moment and levels are left out. Its PAW file is pslibrary's, regenerated with an added f projector that was set by agreement with VASP.", "The gap in r²SCAN+rVV10 is usually too narrow, but the 4f levels that are left out, above all Pr's and Tb's, can really lie inside a wide gap, and make the real one narrower still.", "The ground state's values with spin–orbit coupling are our DFT code's without it, plus the changes that VASP finds in r²SCAN, since our DFT code can't add it with our PAW files that hold 4f electrons in the core."], "structure": {"cell": {"a": 19.791, "b": 4.366, "c": 9.153, "beta": 106.95}, "sites": [["Rb", "2a", 0, 0, 0], ["Rb", "4i", 0.3333, 0, 0.6661], ["Pr", "2c", 0, 0, 0.5], ["Ac", "4i", 0.3351, 0, 0.1701], ["S", "4i", 0.153, 0, 0.6009], ["S", "4i", 0.176, 0, 0.0603], ["S", "4i", 0.4927, 0, 0.2837]], "relaxed_in": "r²SCAN+rVV10", "starting_structure": "a calculated one from the Alexandria database"}, "values": {"refractive_index_at_long_wavelengths": 2.09, "electronic_permittivity": 4.37, "refractive_index_at_589_nm": 2.18, "refractive_index_at_589_nm_by_polarisation": {"at 33° from c": 2.1, "along b": 2.22, "at 50° from a": 2.22}, "birefringence_at_long_wavelengths": 0.093, "birefringence_at_589_nm": 0.115, "abbe_number": 16, "onset_of_direct_absorption_at_1_per_μm_eV": 3.68, "onset_above_band_gap_eV": 0.18, "onset_of_direct_absorption_at_10_per_μm_eV": 3.84, "direct_absorption_at_589_nm_per_μm": 0, "efficiency_of_an_ideal_solar_cell_0.5_μm_thick_by_direct_absorption_percent": 0.7}, "ground_state": {"method": "r²SCAN+rVV10", "program": "our DFT code", "energy_above_hull_meV_per_atom": 5, "magnetic_order_without_4f_moments": "none"}, "notes_on_the_results": {"notes": ["Every transition is moved up by 0.60 eV, which makes the least direct gap 3.59 eV, as in HSE06. The band gap in HSE06 is 3.51 eV, and without phonons nothing is absorbed between the two.", "The transition across r²SCAN+rVV10's least direct gap, at the zone-boundary point k = (1, 0, 0), is weak: its Kane energy 2|p|²/m is 0.21 eV, as a mean over polarisations. That is summed over the 2 transitions within about 0.03 eV of the lowest. The first transition at that point whose mean Kane energy is 1 eV or more lies 0.16 eV higher.", "The polarisations' onsets lie close together: their spread, from where one reaches 1 per μm to where all do, is 0.07 eV.", "Up to 11 eV, the mean ε₂, smoothed by 0.1 eV, has peaks of 3.8 at 4.8 eV and 6.8 at 7.2 eV."]}, "run_times": {"this_property": ["Our DFT code, HSE06 single point with band energies (12 atoms, 36 k-points, bands at 5 k-points): 3.1 min on 32 vCPUs (AMD EPYC).", "Our DFT code, r²SCAN+rVV10 single point with independent-particle optics, 2 runs (12 atoms, 60 k-points): 29 s (1 k-point for the optics, 57 empty bands) and 6.9 min (95 empty bands, k·p interpolation between the k-points) on 4 vCPUs (AMD EPYC).", "Together these used 2.2 vCPU-hours."]}}